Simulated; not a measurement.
{"formula": "V2FeCo", "space_group": "P4/mmm", "property": "Bader charges", "method": {"name": "r²SCAN, with Bader's analysis of the density", "program": "our DFT code", "known_error": "In our tests on over 100 crystals, our DFT code's and VASP's mean charges of an element differed by 0.01 e in the median, and by about 0.3 e at most, in perchlorates, where our DFT code's match a calculation with all the electrons."}, "notes": ["A Bader charge is not an oxidation state: in a salt it's usually smaller, and in an alloy it also counts how the atoms share the space.", "Our own script averages the atoms' charges, and gives any maximum of the density on a bond between two like atoms of a non-metal or metalloid to those atoms.", "Electrons between the atoms, as in an electride, count as an atom's unless the density has a maximum there.", "The remaining notes are on the crystal's structure and ground state.", "r²SCAN puts the magnetic metals Cr, Fe and Co too low in energy beside many of their compounds, so one that has been made can seem unstable, most of all where that element is among its competing phases.", "r²SCAN can give a metal moments that are too large, or that the real one lacks, and can choose the wrong order."], "structure": {"cell": {"a": 4.069, "c": 2.931}, "sites": [["V", "2e", 0, 0.5, 0.5], ["Fe", "1a", 0, 0, 0], ["Co", "1c", 0.5, 0.5, 0]], "relaxed_in": "r²SCAN", "starting_structure": "a calculated one from the Alexandria database"}, "values": {"mean_charges_e": {"V": 0.87, "Fe": -0.82, "Co": -0.91}, "mean_basin_volumes_Å3": {"V": 10.2, "Fe": 14.1, "Co": 14.0}}, "ground_state": {"method": "r²SCAN", "program": "our DFT code", "energy_above_hull_meV_per_atom": 94, "magnetic_order": "ferrimagnetic"}, "notes_on_the_results": {"notes": ["The remaining notes are on the crystal's structure and ground state.", "The crystal's relaxation began in space group I4/mmm with 8 atoms in the primitive cell, and ended within 0.03 Å of the higher symmetry of space group P4/mmm."]}, "run_times": {"this_property": ["Our DFT code, r²SCAN single point with Bader charges (8 atoms, 864 k-points, spin-polarised): 2.7 min on 4 vCPUs (Intel Xeon)."]}}